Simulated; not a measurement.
{"formula": "Rb4ThPu3Se8", "space_group": "R-3m", "property": "plasma frequency and Fermi velocity", "method": {"name": "r²SCAN+rVV10", "program": "The DFT code and BoltzTraP2 26.3.1", "known_error": "In our tests on 28 metals, its plasma frequencies missed the measured ones by 13% in the median and were mostly too high, most of all in the magnets Fe and FeSn, at 1.7 and 2.6 times the measured."}, "notes": ["BoltzTraP2 interpolated the bands from 146 irreducible k-points. The sums over the Fermi surface are at 300 K, without spin–orbit coupling. The plasma frequency is Drude's, unscreened. All electrons are taken to have one mean free path λ, which isn't calculated. Correlations that make electrons heavier are left out.", "In reality an actinide's 5f bands are much changed by spin–orbit coupling and by correlation, which are left out, so these figures are only a rough guide wherever those bands reach the Fermi level.", "These are the figures of the magnetic order that is given, and can change much with that order.", "The remaining notes are on the crystal's structure and ground state.", "A partly filled 5f shell has several states in r²SCAN, and a calculation can end in one that is up to 0.1 eV per atom above the lowest, with another gap and another ranking of the magnetic orders. In our tests, r²SCAN's volumes for metals with moments on plutonium ran from 6% too small to 10% too large.", "The ground state's moments on plutonium are the spins alone, without the orbital moments that spin–orbit coupling brings. The real moments on plutonium, and their order, may be quite different, and in many such metals they vanish.", "r²SCAN+rVV10 can give a metal moments that are too large, or that the real one lacks, and can choose the wrong order."], "caution": "Some of these results are doubtful; see the notes after them.", "structure": {"cell": {"a": 8.691, "c": 23.607}, "sites": [["Rb", "3a", 0, 0, 0], ["Rb", "9e", 0.5, 0, 0], ["Th", "3b", 0, 0, 0.5], ["Pu", "9d", 0.5, 0, 0.5], ["Se", "6c", 0, 0, 0.2336], ["Se", "18h", 0.1636, 0.8364, 0.5671]], "relaxed_in": "r²SCAN+rVV10", "starting_structure": "a calculated one from the Alexandria database"}, "values": {"plasma_frequency_eV": 0.3, "rms_fermi_velocity_1e5_m_per_s": 0.39, "resistivity_times_mean_free_path_1e-16_ohm_m2": 261, "lowest_plasma_frequency_eV": 0.1, "highest_plasma_frequency_eV": 0.36, "resistivity_times_mean_free_path_along_best_axis_1e-16_ohm_m2": 184, "resistivity_times_mean_free_path_along_worst_axis_1e-16_ohm_m2": null, "spin_polarisation_of_current_percent": 100}, "ground_state": {"method": "r²SCAN+rVV10", "program": "dft", "energy_above_hull_meV_per_atom": 0, "magnetic_order": "ferromagnetic", "kind_of_order_is_decided_in_this_method": false}, "notes_on_the_results": {"notes": ["The plasma frequency is 0.36 eV in the ab plane and 0.10 along c, with a root mean square of 0.30.", "The resistivity times λ is 184 × 10⁻¹⁶ Ω m² in the ab plane and 1600 along c, with a harmonic mean of 261. A product of over 999 isn't given as a value, since it is only rough, and the k-mesh's noise can make it far too low.", "The mean plasma frequency is 0.30 eV for the majority spin and 0.00 eV for the minority spin, which add in squares. In these sums the two spins have 0.73 and 0.00 states per eV and atom. With one relaxation time, the current's spin polarisation is 100%, in favour of the majority spin.", "A plasma frequency under 0.2 eV may be mostly the k-mesh's noise.", "The remaining notes are on the crystal's structure and ground state.", "The magnetic order is undecided, since the lowest states are too close to rank with confidence.", "The ground state's Fermi level lies less than 0.1 eV above a gap of about 0.5 eV, with 1 electron between them for every 16 atoms. DFT can miss strong correlation in the 5f bands of plutonium, so the real states at the Fermi level may be quite different."]}, "run_times": {"this_property": ["r²SCAN+rVV10 single point with band energies, 5 runs (16 atoms, 8×8×8 k-mesh, spin-polarised): from 4.0 min (bands at 24 k-points) to 19 min (bands at 320 k-points) on 16 vCPUs (Intel Xeon), summing to 52 min.", "BoltzTraP2, band interpolation and Boltzmann transport, 3 runs (16 atoms, 10 bands): from 2 s (24 irreducible k-points) to 4 s (146 irreducible k-points) on 4 vCPUs (AMD EPYC), summing to 9 s.", "Together these used 14 vCPU-hours."]}}